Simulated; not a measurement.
{"formula": "Sr2CuZnO2Se2", "space_group": "P3m1", "property": "surface energy and work function", "of": {"face": "(1 0 -1 1)", "terminations": ["half a plane of O, with Sr at 0.34 Å beneath it as cut", "half a plane of O, with Zn at 1.14 Å beneath it as cut"]}, "method": {"name": "r²SCAN on a slab", "program": "dft", "known_error": "In our r²SCAN tests on four faces of Fe and Ni, work functions were 0.25 to 1.0 eV too low, and Fe's mean surface energy matched measurement; other magnets' are untested."}, "notes": ["The slab was started in the crystal's magnetic order, and no other was tried at the face.", "The surface stress is rough: in our test on one face of a metal, it went from 0.8 to 1.9 N/m with the mesh and the thickness.", "The cut leaves half of one plane on each side, and a face that ends in a whole plane can have very different values.", "The cut breaks 6.2 Sr–Se (3.33 to 3.34 Å), 5.1 Sr–O (2.40 to 2.42 Å), 2.1 Cu–Se (2.44 Å), 2.1 Zn–Se (2.49 Å) and 1.0 Cu–O (1.89 Å) bonds per nm², for the two new faces together.", "The slab's two sides differ, so its energy and stress are their means, and any pair of numbers is in the order of the terminations.", "The slab is bare and stoichiometric. A learned potential (PET-OMat) chose its cut and starting positions, from which r²SCAN relaxed it, with its middle held. A reconstruction may have been missed, and no other thickness was tried.", "The remaining notes are on the crystal's structure and ground state.", "r²SCAN binds monovalent Cu in oxides too weakly against divalent Cu and the metal, by about 0.1 eV for each Cu atom in our test against measurement. So it makes Cu₂O unstable against CuO and Cu, though the real one is stable."], "caution": "Some of these results are doubtful; see the notes after them.", "values": {"mean_surface_energy_J_per_m2": 0.76, "work_function_eV": [2.83, 5.29], "mean_tensile_surface_stress_averaged_over_directions_N_per_m": -0.5, "outer_atoms_move_out_from_slab_middle_A": [{"O": 0.02}, {"O": -0.66}]}, "structure": {"cell": {"a": 4.001, "c": 11.68}, "sites": [["Sr", "1a", 0, 0, 0], ["Sr", "1b", "1/3", "2/3", 0.4915], ["Cu", "1c", "2/3", "1/3", 0.219], ["Zn", "1c", "2/3", "1/3", 0.7139], ["O", "1c", "2/3", "1/3", 0.057], ["O", "1c", "2/3", "1/3", 0.5519], ["Se", "1a", 0, 0, 0.2851], ["Se", "1b", "1/3", "2/3", 0.7942]], "relaxed_in": "r²SCAN", "starting_structure": "a calculated one from the Open Quantum Materials Database", "slab": {"atoms": 64, "thickness_A": 13.3, "surface_cell": {"a": 8.0, "b": 12.35, "gamma": 80.7}}}, "ground_state": {"method": "r²SCAN", "program": "dft", "energy_above_hull_meV_per_atom": 53, "magnetic_order": "ferromagnetic", "kind_of_order_is_decided_in_this_method": false}, "notes_on_the_results": {"notes": ["Relaxing forms new O–Se bonds of 1.71 Å.", "It moves O atoms by up to 1.8 Å, so the values are of a face that has rearranged, and may no longer end as it was cut.", "Another cut of this face gives 0.67 J/m², as the mean of its two sides.", "The remaining notes are on the crystal's structure and ground state.", "The magnetic order is undecided, since the lowest states are too close to rank with confidence. DFT often gives a metal weak moments that the real one lacks, so this one's may not be real."]}, "run_times": {"this_property": ["The learned potential PET-OMat, first guess at the structure, which DFT may not use (8 atoms): 9 s on 4 vCPUs (Intel Xeon).", "The learned potential PET-OMat, screening and relaxations of candidate slabs, 3 runs (at most 96 atoms): from 44 s (1 face) to 7.2 min (13 faces) on 16 vCPUs, summing to 9.4 min.", "r²SCAN relaxation in a fixed cell, 6 runs (spin-polarised, cell with vacuum): from 10 s (8 atoms, 81 k-points, 5 steps) to 10 min (64 atoms, 15 k-points, 9 steps) on 16 vCPUs (AMD EPYC), summing to 17 min.", "r²SCAN single point, 7 runs (spin-polarised): from 31 s (8 atoms, 1,176 k-points) to 8.9 min (64 atoms, 35 k-points, cell with vacuum) on 16 vCPUs, summing to 24 min.", "r²SCAN single point, 3 runs (8 atoms): from 12 s (196 k-points, cell with vacuum) to 34 s (1,176 k-points) on 4 vCPUs, summing to 77 s.", "Together these used 13 vCPU-hours.", "These runs were for 5 cuts of its faces together."]}}